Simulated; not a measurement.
{"material": "amorphous SiO₂/largely crystalline HfO₂ with an oxide layer of 75% Sc and 25% Mg", "family": "dipole layers between amorphous silica and largely crystalline hafnia", "design": {"dopant": "Mg", "codopant": "Sc", "share": 75}, "added_cations_1e14_per_cm2": {"Mg": 1.81, "Sc": 5.44}, "method": "Learned potentials made this structure. NEP89 quenched the two films, and PET-MAD relaxed them, and then, with every mass set to 25 u, melted the middle of the stack at 5000 K, held it at 3200 K for 4.5 ps, cooled it to 1400 K in 9 ps and then to 100 K, and relaxed it. r²SCAN at 500 eV (PAW, Γ point, dipole correction) then relaxed it for up to 12 steps, towards 0.12 eV/Å. Atoms tagged 0 stayed where the potentials put them, and those tagged 2 moved as one body. The undoped stacks' and crystalline oxides' values were calculated beforehand in the DFT code, with the same PAW files. A threshold shift is the vacuum step of a blank, which is the same stack with a layer of HfO₂, less this stack's.", "check_against_measurements": "This method missed its check: for six elements, differences between mean shifts were 0.32 V off, where 0.25 was allowed and predicting no change gives 0.44. That supports a large change's direction, and not its size. The other quantities are unchecked. Measured with Sc alone, in other stacks: −0.05 V for a whole film of its oxide, with fixed charge taken out (Adachi et al., ECS Transactions 11(4), 157, 2007).", "limits": "There is no silicon channel, gate metal or fixed charge, and the layer was put at the interface by hand. The potentials have no explicit long-range electrostatics. PET-MAD's energies favour large dipoles more than r²SCAN's do, so it probably exaggerates differences between layers. The slab's free faces can set its gap. The melt's height is fixed by an assumed volume for each oxide, which the added thickness mostly repeats.", "note": "This is one small glass. Its step scatters from glass to glass by 0.6 to 1.2 V, depending on the layer, so only the mean of many is a prediction. A state's shares are as the DFT code divides it among the atoms, and another division would give other shares.", "zero_of_the_shifts": "The blank only adds HfO₂ to HfO₂, which should shift nothing, yet its vacuum step lies 0.26 ± 0.05 V from that of the stack with no layer, for an unknown cause. So the zero of these shifts is unsure by about that much, and those from the blank were mostly more negative than the measured ones. This layer's mean shift is negative from the blank and positive from the stack with no layer, so the calculation doesn't show which way it moves a threshold.", "threshold_shift_of_all_cells_V": {"mean": -0.183, "standard_error": 0.07, "cells": 128, "mean_from_the_stack_with_no_layer": 0.082}, "r2SCAN": {"vacuum_step_hafnia_less_silica_eV": -0.363, "slab_gap_eV": 3.943, "highest_filled_state_shares": {"Si": 0.0, "O": 0.94, "Hf": 0.03, "Sc": 0.04, "Mg": 0.0}, "lowest_empty_state_shares": {"Si": 0.37, "O": 0.57, "Hf": 0.04, "Sc": 0.03, "Mg": 0.0}, "threshold_shift_V": -1.117, "largest_force_left_eV_per_angstrom": 0.095, "dopants": {"Mg": {"effective_coordination_number": 5.07, "oxygen_bond_angstrom": 2.065, "share_of_its_oxygens_on_Si": 0.55, "share_of_its_oxygens_on_Hf": 0.45}, "Sc": {"effective_coordination_number": 4.89, "oxygen_bond_angstrom": 2.075, "share_of_its_oxygens_on_Si": 0.42, "share_of_its_oxygens_on_Hf": 0.73}}, "Si_O_Si_bridges": 40, "oxygens_on_one_Si": 15, "O_O_bonds": 0}, "structure_from_the_learned_potentials": {"cell_angstrom": [10.5, 10.5, 29.0], "elements": "Si O Si O O O O O O Si O O Si O O O Si O O O Si O O O Si O O O O O Si O Si Si Si Si Si Si O O O O O Si Si O O O Si O O Si O Si Si O O Si O Si O O O O Si O O O O O Si O O Hf O O O O O O O O Hf Hf O Hf O O Hf O O O O O O O O O Hf Hf Hf Hf Hf Hf Hf O Hf O O O O O Hf Hf Hf Hf O O O Hf O O O Hf O O O Hf O O O O O Hf Hf O O O O Hf O Hf O O Sc O O Sc Sc O O O O O O O Mg O Sc Sc O Mg Sc", "tags": "0010100110000100011111110000010100001110001101101101011001100100011011102112212211121121212121122212121112211112112122112222112222121221121212211111111111111111111", "positions_angstrom": [[4.132, 8.754, 6.124], [2.688, 8.373, 5.422], [9.39, 9.989, 12.958], [7.721, 10.191, 6.485], [9.049, 9.432, 14.438], [3.812, 10.216, 6.732], [1.936, 1.716, 6.242], [3.502, 3.494, 9.954], [3.3, 9.906, 12.016], [5.612, 3.394, 6.836], [0.353, 2.418, 8.332], [10.269, 0.332, 6.838], [8.254, 7.881, 8.659], [9.457, 2.728, 10.523], [8.756, 3.938, 8.094], [3.432, 5.638, 8.542], [9.342, 2.672, 8.925], [0.455, 2.443, 12.948], [1.862, 7.749, 12.112], [5.627, 3.031, 11.234], [3.288, 8.362, 11.586], [5.466, 5.444, 10.309], [5.842, 3.075, 14.018], [1.446, 6.15, 10.101], [0.407, 1.832, 6.794], [3.043, 1.366, 8.512], [9.001, 9.326, 8.642], [4.945, 4.82, 6.412], [0.233, 7.231, 5.743], [8.731, 8.834, 12.011], [9.237, 6.753, 6.182], [3.304, 8.045, 9.97], [8.638, 3.799, 6.467], [2.546, 6.866, 9.167], [3.883, 5.871, 6.987], [1.753, 7.31, 6.269], [1.017, 6.428, 11.655], [6.487, 2.641, 15.446], [1.789, 1.478, 10.849], [9.83, 2.774, 5.966], [2.514, 5.866, 6.092], [5.71, 3.415, 8.44], [8.825, 0.925, 12.406], [9.496, 2.425, 12.174], [7.04, 8.724, 6.266], [4.918, 4.988, 12.77], [8.444, 6.158, 17.588], [8.46, 1.379, 8.448], [5.135, 3.883, 9.917], [3.586, 2.455, 12.861], [4.424, 7.41, 7.012], [8.442, 7.291, 11.62], [5.634, 8.903, 5.462], [5.519, 6.158, 11.808], [4.915, 3.334, 12.721], [9.16, 6.843, 7.805], [8.917, 5.226, 5.754], [2.64, 2.181, 9.791], [7.894, 7.327, 10.095], [3.354, 1.25, 6.943], [6.888, 8.104, 7.787], [1.377, 5.249, 12.644], [7.098, 3.296, 6.17], [4.581, 2.198, 6.432], [8.854, 0.055, 7.598], [8.766, 3.709, 12.84], [5.825, 3.034, 16.915], [1.863, 7.658, 7.889], [7.112, 6.47, 12.298], [4.638, 7.495, 12.026], [5.969, 7.336, 16.168], [8.114, 7.74, 5.519], [9.105, 1.505, 23.524], [6.762, 1.501, 18.236], [2.833, 6.721, 17.974], [6.296, 1.503, 23.574], [9.106, 5.007, 23.521], [0.278, 3.306, 18.055], [1.366, 3.254, 21.762], [3.862, 8.504, 23.525], [8.174, 3.071, 17.908], [7.889, 3.461, 15.39], [1.435, 8.421, 18.105], [10.4, 10.252, 23.15], [5.708, 6.928, 17.772], [4.076, 3.305, 19.492], [3.856, 1.51, 23.52], [5.256, 1.659, 19.521], [7.734, 1.504, 22.051], [8.003, 4.986, 19.901], [3.897, 6.753, 21.565], [1.106, 1.697, 16.242], [9.112, 8.506, 23.524], [0.087, 5.024, 19.791], [5.215, 8.542, 19.688], [3.853, 5.007, 23.525], [6.295, 5.003, 23.575], [3.891, 3.261, 21.565], [9.307, 6.654, 19.408], [5.15, 6.754, 23.151], [0.535, 10.381, 15.455], [2.485, 5.005, 22.049], [9.343, 3.3, 19.548], [1.528, 5.001, 18.335], [4.267, 6.768, 19.369], [6.616, 3.254, 21.761], [10.403, 6.754, 23.146], [9.32, 1.012, 15.743], [0.012, 8.441, 19.552], [7.928, 1.509, 19.94], [0.357, 10.279, 17.877], [9.142, 3.253, 21.567], [2.236, 0.94, 12.852], [1.441, 1.554, 18.22], [7.733, 5.004, 22.05], [4.102, 10.201, 19.409], [9.145, 10.253, 21.567], [1.047, 5.005, 23.572], [2.797, 5.025, 19.947], [9.415, 10.199, 19.443], [1.046, 1.503, 23.578], [6.302, 8.506, 23.576], [6.62, 10.253, 21.759], [5.146, 3.254, 23.148], [8.046, 8.426, 19.838], [2.886, 10.13, 17.665], [6.621, 6.756, 21.764], [5.153, 10.252, 23.149], [1.37, 10.255, 21.762], [3.896, 10.251, 21.568], [9.875, 6.555, 11.633], [9.146, 6.756, 21.564], [8.034, 10.39, 17.926], [2.489, 8.505, 22.051], [2.482, 1.505, 22.051], [5.449, 10.353, 17.76], [2.749, 1.414, 19.866], [1.372, 6.756, 21.757], [0.663, 8.456, 16.108], [10.396, 3.253, 23.151], [10.462, 1.484, 19.682], [7.738, 8.504, 22.052], [1.053, 8.503, 23.574], [2.71, 8.595, 19.838], [9.74, 2.908, 16.311], [6.376, 1.001, 15.523], [7.273, 8.316, 16.364], [7.851, 10.164, 15.824], [6.806, 4.97, 17.657], [0.355, 6.629, 17.887], [2.79, 3.305, 17.985], [9.165, 6.092, 14.273], [0.502, 10.24, 13.236], [4.785, 8.318, 15.623], [2.618, 0.171, 14.745], [5.274, 4.862, 19.134], [6.725, 8.707, 18.39], [0.2, 4.682, 15.784], [4.176, 10.123, 16.044], [9.785, 6.62, 16.032], [6.35, 5.881, 15.569], [7.512, 5.029, 14.07], [10.449, 4.571, 13.748]]}, "structure_after_r2SCAN": {"cell_angstrom": [10.5, 10.5, 29.0], "elements": "Si O Si O O O O O O Si O O Si O O O Si O O O Si O O O Si O O O O O Si O Si Si Si Si Si Si O O O O O Si Si O O O Si O O Si O Si Si O O Si O Si O O O O Si O O O O O Si O O Hf O O O O O O O O Hf Hf O Hf O O Hf O O O O O O O O O Hf Hf Hf Hf Hf Hf Hf O Hf O O O O O Hf Hf Hf Hf O O O Hf O O O Hf O O O Hf O O O O O Hf Hf O O O O Hf O Hf O O Sc O O Sc Sc O O O O O O O Mg O Sc Sc O Mg Sc", "tags": "0010100110000100011111110000010100001110001101101101011001100100011011102112212211121121212121122212121112211112112122112222112222121221121212211111111111111111111", "positions_angstrom": [[4.132, 8.754, 6.124], [2.688, 8.373, 5.422], [9.346, 9.916, 12.867], [7.721, 10.191, 6.485], [9.025, 9.245, 14.306], [3.812, 10.216, 6.732], [1.936, 1.716, 6.242], [3.477, 3.465, 9.956], [3.346, 9.83, 12.004], [5.612, 3.394, 6.836], [0.353, 2.418, 8.332], [10.269, 0.332, 6.838], [8.254, 7.881, 8.659], [9.471, 2.697, 10.518], [8.756, 3.938, 8.094], [3.432, 5.638, 8.542], [9.342, 2.672, 8.925], [0.438, 2.355, 12.956], [1.884, 7.68, 12.121], [5.597, 2.902, 11.198], [3.313, 8.279, 11.602], [5.461, 5.366, 10.339], [5.817, 2.754, 13.957], [1.429, 6.154, 10.08], [0.407, 1.832, 6.794], [3.043, 1.366, 8.512], [9.001, 9.326, 8.642], [4.945, 4.82, 6.412], [0.233, 7.231, 5.743], [8.648, 8.827, 11.878], [9.237, 6.753, 6.182], [3.339, 8.006, 9.98], [8.638, 3.799, 6.467], [2.546, 6.866, 9.167], [3.883, 5.871, 6.987], [1.753, 7.31, 6.269], [1.002, 6.392, 11.642], [6.472, 2.52, 15.419], [1.772, 1.377, 10.832], [9.83, 2.774, 5.966], [2.514, 5.866, 6.092], [5.71, 3.415, 8.44], [8.794, 0.879, 12.376], [9.49, 2.365, 12.159], [7.04, 8.724, 6.266], [5.002, 4.835, 12.794], [8.308, 5.948, 17.5], [8.46, 1.379, 8.448], [5.12, 3.821, 9.924], [3.535, 2.37, 12.822], [4.424, 7.41, 7.012], [8.418, 7.251, 11.577], [5.634, 8.903, 5.462], [5.532, 6.053, 11.845], [4.911, 3.182, 12.702], [9.16, 6.843, 7.805], [8.917, 5.226, 5.754], [2.639, 2.131, 9.82], [7.875, 7.252, 10.054], [3.354, 1.25, 6.943], [6.888, 8.104, 7.787], [1.352, 5.172, 12.582], [7.098, 3.296, 6.17], [4.581, 2.198, 6.432], [8.854, 0.055, 7.598], [8.783, 3.652, 12.814], [5.744, 2.934, 16.842], [1.863, 7.658, 7.889], [7.124, 6.411, 12.278], [4.627, 7.372, 12.06], [5.852, 7.012, 16.016], [8.114, 7.74, 5.519], [8.917, 1.169, 23.392], [6.618, 1.196, 18.055], [2.689, 6.418, 17.819], [6.108, 1.166, 23.442], [8.918, 4.671, 23.389], [0.147, 2.945, 17.964], [1.178, 2.918, 21.63], [3.673, 8.167, 23.393], [8.09, 2.708, 17.768], [7.885, 3.3, 15.302], [1.298, 8.131, 18.048], [10.212, 9.916, 23.018], [5.581, 6.601, 17.624], [3.907, 3.018, 19.365], [3.668, 1.174, 23.388], [5.092, 1.367, 19.321], [7.545, 1.168, 21.919], [7.809, 4.654, 19.725], [3.709, 6.417, 21.433], [1.038, 1.42, 16.137], [8.924, 8.169, 23.392], [-0.094, 4.695, 19.613], [5.059, 8.222, 19.545], [3.665, 4.671, 23.393], [6.107, 4.667, 23.443], [3.703, 2.924, 21.433], [9.175, 6.372, 19.314], [4.962, 6.418, 23.019], [0.461, 10.111, 15.372], [2.297, 4.669, 21.917], [9.203, 2.962, 19.427], [1.342, 4.681, 18.11], [4.085, 6.451, 19.24], [6.428, 2.918, 21.629], [10.215, 6.418, 23.014], [9.253, 0.751, 15.665], [-0.139, 8.17, 19.486], [7.755, 1.161, 19.797], [0.21, 9.978, 17.756], [8.954, 2.917, 21.435], [2.218, 0.816, 12.845], [1.309, 1.236, 18.134], [7.545, 4.668, 21.918], [3.977, 9.892, 19.297], [8.957, 9.916, 21.435], [0.858, 4.668, 23.44], [2.597, 4.703, 19.791], [9.25, 9.903, 19.333], [0.858, 1.167, 23.446], [6.114, 8.169, 23.444], [6.431, 9.917, 21.627], [4.957, 2.918, 23.016], [7.875, 8.105, 19.714], [2.739, 9.793, 17.573], [6.433, 6.419, 21.632], [4.965, 9.916, 23.017], [1.181, 9.918, 21.63], [3.708, 9.915, 21.436], [9.876, 6.585, 11.617], [8.958, 6.419, 21.432], [7.896, 10.062, 17.797], [2.3, 8.169, 21.919], [2.294, 1.168, 21.919], [5.301, 10.02, 17.618], [2.602, 1.09, 19.75], [1.184, 6.42, 21.625], [0.557, 8.173, 16.002], [10.208, 2.917, 23.019], [10.321, 1.156, 19.598], [7.55, 8.168, 21.92], [0.865, 8.166, 23.442], [2.56, 8.267, 19.725], [9.667, 2.622, 16.213], [6.463, 0.892, 15.666], [7.12, 8.048, 16.186], [7.784, 9.893, 15.731], [6.712, 4.712, 17.727], [0.22, 6.388, 17.844], [2.648, 2.978, 17.849], [9.238, 5.89, 14.231], [0.46, 10.138, 13.118], [4.624, 7.958, 15.499], [2.549, -0.083, 14.67], [5.108, 4.593, 19.093], [6.578, 8.384, 18.245], [0.256, 4.494, 15.865], [4.012, 9.733, 15.982], [9.712, 6.437, 16.011], [6.297, 5.621, 15.364], [7.578, 4.874, 14.006], [10.547, 4.419, 13.779]]}, "run_times": ["melt and quench of 2 cells with the learned potential PET-MAD, 64 runs (163 atoms): 2,967 to 6,470 s each on 4 vCPUs (AMD EPYC, Intel Xeon).", "r²SCAN relaxation, 128 runs (163 atoms): 99 to 826 s each on 16 vCPUs (AMD EPYC, Intel Xeon).", "HSE06 single point, 4 runs (163 atoms): 669 to 952 s each on 16 vCPUs (Intel Xeon)."]}